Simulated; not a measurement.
{"formula": "C16H16CaO5S", "space_group": "Cmc2_1", "property": "orbital make-up of the electronic states", "method": {"name": "r²SCAN+rVV10, with Löwdin's projections of the states", "program": "our DFT code", "known_error": "In our tests on 61 crystals, our DFT code and VASP agreed within 0.05 eV on a centre and 1 point on a share nine times in ten, but another choice of orbitals often changes a share by 10 to 60% of itself, and typically moves a centre by 0.1 eV, or by 0.3 for an early metal's d and 0.7 for a metal's p."}, "notes": ["Our DFT code projects the states on free atoms' orbitals, made orthogonal by Löwdin's method, and our own script averages over energy, so counts and shares are approximate.", "A shell's centre is the mean energy of the middle 80% of its filled states, over all its element's atoms, and its marks are the means around their 10% and 90% points. Its count includes its share of the bonds, so a formally empty shell has one too.", "What a shell has below the lowest energy that is counted, as in the 2s bands of N, O and F, is left out, so its count can be short.", "Energies are from the valence-band top, and states are counted down to −12 eV. A shell may have gaps between its marks, so its centre is a mean and needn't be a level. Weight in a distant band can pull a mark far out, and the centre too.", "The shares of the highest filled and the lowest empty state are means over any states that are degenerate with them. Those within 0.3 eV can differ, since a flatter band nearby can outweigh that state.", "The rest of the states lies in shells that aren't named, such as most elements' outer s, or in no orbital, as between the atoms. Most metals' empty p shells aren't projected on, so their neighbours' counts and shares take in part of that weight.", "The empty d shell of Ca is projected on for the shares, and not for the counts.", "The d shell of Ca is wide enough to take in part of the neighbours' states, so its weight in the filled states can be too high.", "The remaining notes are on the crystal's structure and ground state.", "The gap in r²SCAN+rVV10 is typically 20 to 30% too narrow, by our tests."], "structure": {"cell": {"a": 24.606, "b": 9.43, "c": 6.84}, "sites": [["Ca", "4a", 0, 0.0609, 0.0113], ["H", "8b", 0.0519, 0.3948, 0.1508], ["H", "8b", 0.0518, 0.4733, 0.8431], ["H", "8b", 0.0924, 0.3693, 0.3632], ["H", "8b", 0.1322, 0.0269, 0.4807], ["H", "8b", 0.1431, 0.4119, 0.8071], ["H", "8b", 0.2087, 0.1048, 0.2698], ["H", "8b", 0.2173, 0.4956, 0.5893], ["H", "8b", 0.2515, 0.3387, 0.3249], ["C", "8b", 0.0546, 0.414, 0.3074], ["C", "8b", 0.0848, 0.1688, 0.7734], ["C", "8b", 0.1328, 0.215, 0.6554], ["C", "8b", 0.1517, 0.1282, 0.5047], ["C", "8b", 0.1574, 0.3462, 0.688], ["C", "8b", 0.1944, 0.1724, 0.387], ["C", "8b", 0.1993, 0.3918, 0.5671], ["C", "8b", 0.2181, 0.3046, 0.4173], ["O", "4a", 0, 0.1739, 0.3393], ["O", "8b", 0.0599, 0.0575, 0.7189], ["O", "8b", 0.0703, 0.2383, 0.9211], ["S", "4a", 0, 0.3225, 0.4248]], "relaxed_in": "r²SCAN+rVV10", "starting_structure": "a measured one from the Crystallography Open Database"}, "values": {"filled_shells": {"H 1s": {"electrons_per_atom": 0.7, "centre_eV": -5.12, "lower_mark_eV": -9.1, "upper_mark_eV": -2.6}, "C 2p": {"electrons_per_atom": 2.8, "centre_eV": -4.27, "lower_mark_eV": -8.8, "upper_mark_eV": -0.7}, "O 2p": {"electrons_per_atom": 4.8, "centre_eV": -2.53, "lower_mark_eV": -6.2, "upper_mark_eV": -0.3}, "S 3p": {"electrons_per_atom": 2.7, "centre_eV": -4.11, "lower_mark_eV": -6.1, "upper_mark_eV": -0.2}}, "shares_within_0.3_eV_of_the_valence_band_top_percent": {"O 2p": 66, "S 3p": 14, "C 2p": 10, "H 1s": 2, "Ca 3d": 1, "the rest": 6}, "shares_within_0.3_eV_of_the_conduction_band_bottom_percent": {"C 2p": 79, "O 2p": 13, "Ca 3d": 1, "the rest": 5}, "shares_of_the_highest_filled_state_percent": {"O 2p": 47, "S 3p": 27, "C 2p": 12, "H 1s": 4, "the rest": 10}, "shares_of_the_lowest_empty_state_percent": {"C 2p": 80, "O 2p": 13, "Ca 3d": 1, "the rest": 5}}, "ground_state": {"method": "r²SCAN+rVV10", "program": "our DFT code", "energy_above_hull_meV_per_atom": 155, "magnetic_order": "none"}, "notes_on_the_results": {"notes": ["The remaining notes are on the crystal's structure and ground state.", "Its volume ends 6% smaller than in the measured structure from which it began. The calculation leaves out thermal and zero-point expansion."]}, "run_times": {"this_property": ["Our DFT code, r²SCAN+rVV10 single point with density of states, 2 runs (78 atoms, 36 k-points, 392-point k-mesh for the density of states): 4.7 min each on 16 vCPUs (AMD EPYC).", "Of these, the runs added for the analysis of the shells (methods run: r²SCAN+rVV10) used 76 vCPU-minutes.", "Of these, the runs added for the analysis of the band edges (methods run: r²SCAN+rVV10) used 75 vCPU-minutes.", "A calculation may also rest on runs that weren't added for it."]}}